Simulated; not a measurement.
{"material": "A free film of monoclinic (P2₁/c) ZrO2 with (111) faces, 5 layers of cations thick, at its crystal's own lattice, with 3 × (NH3 taken up) on each face of the cell", "series": ["A free film of monoclinic (P2₁/c) ZrO2 with (111) faces, 5 layers of cations thick, at its crystal's own lattice, with both faces ended alike. What changes is the ending.", "A free film of a compound in the phase monoclinic (P2₁/c) with (111) faces, 5 layers of cations thick, at its crystal's own lattice, with 3 × (NH3 taken up) on each face of the cell. What changes is the compound.", "A free film of ZrO2 with faces that come from the fluorite cube's {111}, 5 layers of cations thick, at its crystal's own lattice, with 3 × (NH3 taken up) on each face of the cell. What changes is the phase and its face.", "A free film of monoclinic (P2₁/c) ZrO2 with (111) faces, 5 layers of cations thick, at its crystal's own lattice, with n × (NH3 taken up) on each face of the cell. What changes is the number n."], "method": "Plane-wave PAW DFT in VASP 6.6.1, with static nuclei and a 600 eV cutoff, on a neutral periodic film of Zr20O40H18N6 with 14 Å of vacuum and a dipole correction. It was cut from the crystal's r²SCAN+rVV10 structure (indexed on a cell of 5.130, 5.234 and 5.291 Å at 90.0°, 99.1° and 90.0°), with a face of 7.328 × 7.442 Å at 115.0°. Energies are on a 1×2 k-mesh that is shifted off Γ. Levels are on a 2×2 one with Γ, which can miss a band's edge, and so are HSE06's energies, as differences from r²SCAN+rVV10's. One-shot HSE06 is HSE06's energy and levels on r²SCAN+rVV10's orbitals, without self-consistency. There is no vibrational energy, substrate or electrode. The learned potential PET-MAD, with an electrostatic term of ours, relaxed 741 arrangements of a face on 1 cut of the crystal, with the inside held, and then 48 whole films. It also relaxed 2 starts made from the forms that like films take at another thickness or strain, in a smaller cell or in a like compound. With steps from PET-MAD, r²SCAN+rVV10 relaxed 6 structures, and this is the lowest that keeps the phase. The others ended +0.21, +0.29, +0.43, +0.49 and +0.54 eV from it. No larger cell was searched, and no other phase unless this film or a like one fell into it. Every atom was free, with no symmetry. The other functionals' values are single points on that structure and on its crystal's. By our own marks, a film keeps its phase if at most a twentieth of its middle layers' bonds break, as few are new, and as vectors they lie within 0.42 Å of the crystal's on average. A bond that moves by over 1.2 Å counts as broken.", "known_errors": ["r²SCAN+rVV10's adsorption energies of water, with no vibrations, against 10 heats measured on oxides' powders: 39% off on average (our mark is 25%), and 10 are too large in size; the changes between them are 59% off (mark 50%), and 26 of 33 go the right way. This missed our marks.", "r²SCAN+rVV10's adsorption energies of water and ammonia, with no vibrations, against 6 from thermal desorption off single faces of TiO2 and MgO: 24% off on average (our mark is 25%), and 5 are too large in size; the changes between them are 40% off (mark 50%), and 6 of 6 go the right way. This met our marks.", "r²SCAN+rVV10's surface energies with water, against 7 measured on powders: 62% off on average (our mark is 25%), and 0 are too large in size; the changes between them are 92% off (mark 50%), and 13 of 17 go the right way. This missed our marks.", "The crystals' ionisation energies in HSE06, one-shot or self-consistent, against 9 from photoemission on oxides and GaN: 7% off on average (our mark is 10%), and 3 are too large in size; the changes between them are 71% off (mark 50%), and 24 of 27 go the right way. This missed our marks.", "A search with twice the effort, from another seed, found a lower form, by over 0.02 J/m², in 3 of 34 films with an ending or moved ions that keep their phase. The largest gain was 0.09 J/m², or 8% of their mean surface energy.", "The records give the forms so found, but a film with no such start may have missed as much.", "With hydrogen on the faces, the levels depend on which of several nearly tied arrangements is lowest. In 33 of our first 94 watered films with several forms, those within 0.1 eV of each other differed by over 0.5 eV in the vacuum's step, and by up to 1.9 eV, or 30% of an ionisation energy.", "In PBEsol, Quantum ESPRESSO's energies for each area differ from VASP's by 1.1% on average, in 82 of our bare films.", "On average over the 319 of our bare ZrO2 films that had both, one-shot HSE06 differs from self-consistent HSE06 by 0.2% in the energy for each area, +0.05 eV (+0.6%) in the ionisation energy and +0.12 eV (+2.4%) in the gap."], "thickness_at_the_crystal's_density_nm": 1.42, "r²SCAN+rVV10_phase": "Of the 56 bonds that its middle has as cut, it has broken 0, and it has made 0 new. As vectors they lie 0.05 Å from the crystal's. The coordination there is 6.7. So it keeps its phase.", "energies": {"about": "The film's energy over that of its crystal and the gases, for the area of its two faces, so it's their mean. The cell takes up 6 NH3, as free molecules at 0 K.", "surface_energy_J_per_m2": {"r²SCAN+rVV10": 0.46, "r²SCAN": 0.402, "PBEsol": 0.315, "LDA": 0.185, "one-shot HSE06": 0.454, "spread_as_percent_of_the_main_value": 60}, "the_compound's_usual_phase": "monoclinic (P2₁/c)", "the_film's_energy_over_that_phase's_crystal_and_the_gases_meV_per_cation": {"r²SCAN+rVV10": 141.9, "r²SCAN": 124.0, "PBEsol": 97.1, "LDA": 57.0, "one-shot HSE06": 140.1}, "coverage": "6.07 × (NH3 taken up) per nm²", "energy_of_the_change_from_the_bare_film_eV": {"for": "each (NH3 taken up)", "r²SCAN+rVV10": -1.135, "r²SCAN": -0.965, "PBEsol": -0.995, "LDA": -1.372, "one-shot HSE06": -0.81, "methods_agree_on_the_sign": "yes"}}, "r²SCAN+rVV10_stress": {"about": "The film's stress beyond its crystal's, as the mean of its two faces. It's positive where a face would shrink, and x is along the cell's first axis.", "surface_stress_N_per_m": {"xx": 2.54, "yy": 0.22, "xy": -0.61}}, "levels_eV": {"the_top's_vacuum_over_the_bottom's": {"r²SCAN+rVV10": 0.0, "r²SCAN": 0.0, "PBEsol": 0.0, "LDA": 0.0}, "about_the_edges": "Against the vacuum beside each face. The film's own edges are its last filled and first empty levels, wherever in the film they lie. The crystal's edges are those of the bulk, placed by the mean potential at the middle layers' cations, so they leave out surface states and confinement.", "the_film's_own_edges": {"r²SCAN+rVV10": {"top": {"ionisation_energy": 4.54, "electron_affinity": 0.64}, "bottom": {"ionisation_energy": 4.54, "electron_affinity": 0.65}, "gap": 3.89}, "one-shot HSE06": {"top": {"ionisation_energy": 5.26, "electron_affinity": 0.69}, "bottom": {"ionisation_energy": 5.26, "electron_affinity": 0.69}, "gap": 4.57}}, "the_crystal's_edges": {"r²SCAN+rVV10": {"top": {"ionisation_energy": 4.52, "electron_affinity": 0.38}, "bottom": {"ionisation_energy": 4.53, "electron_affinity": 0.38}, "gap": 4.15}, "one-shot HSE06": {"top": {"ionisation_energy": 5.25, "electron_affinity": -0.06}, "bottom": {"ionisation_energy": 5.25, "electron_affinity": -0.06}, "gap": 5.31}}, "change_in_the_crystal's_ionisation_energy_from_the_bare_film_as_the_faces'_mean": {"r²SCAN+rVV10": -2.68, "one-shot HSE06": -2.68, "methods_agree_on_the_sign": "yes"}}, "r²SCAN+rVV10_structure": {"about": "Coordinations are Hoppe's effective ones, with their weighted bond lengths. An anion's charge is Bader's, with its hydrogens'. A face's anions are those down to 1.2 Å under its outer layer of cations.", "space_group_within_0.05_A": "P-1", "its_cut_leaves_two_like_faces": true, "the_crystal": {"coordination": 6.7, "bond_A": 2.143, "bader_charge_e": 2.67, "anions": ["4 O on 3 cations at 2.10 Å, -1.31 e", "4 O on 4 cations at 2.21 Å, -1.36 e"]}, "layers_of_cations_from_the_top": {"coordination": [6.3, 6.7, 6.7, 6.7, 6.3], "bond_A": [2.146, 2.141, 2.142, 2.141, 2.147], "bader_charge_e": [2.64, 2.67, 2.67, 2.67, 2.64]}, "spacings_between_them_A": [2.839, 2.846, 2.846, 2.839], "their_changes_from_the_crystal's_percent": [0.0, 0.3, 0.3, 0.0], "each_face's_anions_and_any_foreign_ones_inside": {"top": ["3 NH3 on 1 cation at 2.42 Å, +0.03 e", "2 O on 2 cations at 2.06 Å, -1.31 e", "4 O on 3 cations at 2.15 Å, -1.33 e", "2 O on 4 cations at 2.21 Å, -1.36 e"], "bottom": ["3 NH3 on 1 cation at 2.42 Å, +0.03 e", "2 O on 2 cations at 2.06 Å, -1.31 e", "4 O on 3 cations at 2.15 Å, -1.33 e", "2 O on 4 cations at 2.21 Å, -1.36 e"]}, "cell_A": [[7.328, 0.0, 0.0], [-3.15, 6.743, 0.0], [0.0, 0.0, 31.7]], "fractional_positions": {"H": "0.8539 0.1232 0.7800; 0.8760 0.9151 0.7700; 0.4211 0.5662 0.7641; 0.7112 0.5719 0.7593; 0.7668 0.3790 0.7585; 0.0524 0.1273 0.7538; 0.2203 0.5986 0.7520; 0.5484 0.3576 0.7367; 0.4443 0.7710 0.7360; 0.1207 0.3815 0.2637; 0.0157 0.7942 0.2632; 0.3452 0.5540 0.2480; 0.5121 0.0251 0.2461; 0.7973 0.7711 0.2411; 0.8539 0.5786 0.2410; 0.1449 0.5867 0.2356; 0.6885 0.2369 0.2296; 0.7106 0.0284 0.2200", "N": "0.8999 0.0501 0.7585; 0.7006 0.4527 0.7423; 0.3597 0.6213 0.7419; 0.2055 0.5313 0.2579; 0.8636 0.6985 0.2576; 0.6645 0.1021 0.2413", "O": "0.3123 0.2328 0.7176; 0.9845 0.3547 0.7055; 0.5322 0.9895 0.7049; 0.9612 0.8420 0.6968; 0.1870 0.6775 0.6630; 0.5781 0.5326 0.6614; 0.1225 0.1654 0.6475; 0.7610 0.2670 0.6427; 0.7033 0.9081 0.6276; 0.3496 0.0092 0.6183; 0.8993 0.6506 0.6122; 0.3024 0.4991 0.6063; 0.5378 0.3337 0.5731; 0.9393 0.1780 0.5670; 0.4883 0.8252 0.5608; 0.1408 0.9271 0.5517; 0.0578 0.5612 0.5376; 0.7143 0.6685 0.5302; 0.2621 0.3180 0.5215; 0.6631 0.1604 0.5164; 0.9014 0.9917 0.4835; 0.3024 0.8341 0.4784; 0.8502 0.4836 0.4697; 0.5066 0.5908 0.4623; 0.4237 0.2250 0.4482; 0.0760 0.3268 0.4391; 0.6251 0.9737 0.4329; 0.0267 0.8184 0.4268; 0.2618 0.6529 0.3936; 0.6651 0.5019 0.3877; 0.2148 0.1430 0.3816; 0.8609 0.2441 0.3723; 0.8038 0.8854 0.3572; 0.4418 0.9865 0.3524; 0.9861 0.6194 0.3385; 0.3774 0.4748 0.3369; 0.6031 0.3100 0.3031; 0.0323 0.1631 0.2950; 0.5800 0.7978 0.2943; 0.2517 0.9192 0.2823", "Zr": "0.8121 0.0606 0.6837; 0.2656 0.9943 0.6816; 0.2776 0.4415 0.6766; 0.8640 0.5394 0.6752; 0.6234 0.6466 0.5963; 0.1868 0.7142 0.5918; 0.6556 0.1194 0.5875; 0.2150 0.1876 0.5833; 0.9845 0.3045 0.5041; 0.5501 0.3774 0.5028; 0.0144 0.7746 0.4971; 0.5802 0.8477 0.4957; 0.3494 0.9644 0.4166; 0.9088 0.0325 0.4124; 0.3775 0.4379 0.4081; 0.9409 0.5055 0.4037; 0.7003 0.6130 0.3247; 0.2866 0.7106 0.3233; 0.2986 0.1578 0.3183; 0.7524 0.0920 0.3161"}}, "run_times": ["a crystal's r²SCAN+rVV10 relaxation in VASP, with steps from PET-MAD (12 atoms): 274 s on 16 vCPUs (AMD EPYC).", "a search of the faces with the learned potential PET-MAD, 5 runs (60 to 84 atoms): 219 to 1,176 s each on 16 vCPUs (AMD EPYC, Intel Xeon).", "a film's r²SCAN+rVV10 relaxation in VASP, with steps from PET-MAD, 7 runs (60 to 84 atoms): 709 to 1,960 s each on 16 vCPUs (AMD EPYC, Intel Xeon).", "relaxations with the learned potential PET-MAD, 3 runs (60 to 84 atoms): 36 to 53 s each on 8 vCPUs (AMD EPYC).", "a film's single points in VASP, in r²SCAN+rVV10, r²SCAN, PBEsol and the LDA, with Bader's charges by critic2, 2 runs (60 to 84 atoms): 962 to 1,602 s each on 16 vCPUs (AMD EPYC, Intel Xeon).", "a film's one-shot HSE06 single point in VASP, after one in r²SCAN+rVV10 (84 atoms): 1,043 s on 32 vCPUs (AMD EPYC).", "a crystal's single points in VASP, in r²SCAN+rVV10, r²SCAN, PBEsol and the LDA, with Bader's charges by critic2 (12 atoms): 274 s on 8 vCPUs (AMD EPYC).", "a crystal's one-shot HSE06 single point in VASP, after one in r²SCAN+rVV10, 2 runs (12 atoms): 165 to 197 s each on 8 vCPUs (AMD EPYC, Intel Xeon).", "a crystal's single points in VASP, in r²SCAN+rVV10, r²SCAN, PBEsol and the LDA, with Bader's charges by critic2 (12 atoms): 179 s on 16 vCPUs (AMD EPYC).", "a film's one-shot HSE06 single point in VASP, after one in r²SCAN+rVV10 (60 atoms): 1,140 s on 16 vCPUs (AMD EPYC).", "a molecule's r²SCAN+rVV10 relaxation in VASP, and its single points in the other functionals (4 atoms): 344 s on 16 vCPUs (Intel Xeon)."]}